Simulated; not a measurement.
{"formula": "Ca6Si5N2", "space_group": "Pmmn", "property": "relaxed structure and formation energy", "method": {"name": "r²SCAN", "program": "dft", "known_error": "On alloys and other crystals with few anions or none in our tests, it missed measured formation enthalpies by 0.05 eV per atom and volumes by 1.5% on average. Its competing phases and elements may have used any of our builds. Put on one zero, their energies agreed within 0.13 meV per atom in nine of ten, but about one magnetic run in fifty ended in another state."}, "notes": ["A learned potential took the relaxation's first steps, and DFT finished it. No distortion of lower symmetry was looked for, except any that an order of spins or orbitals brings, so the crystal may be unstable against one.", "The hull is built from a list of measured and predicted phases of these elements, in the same method. Most of those were relaxed by a learned potential and then loosely by DFT, which in a few left the potential's cell as it was.", "The states at the Fermi level are averaged over about 0.1 eV.", "A label such as Ca1 counts that element's sites, in the structure's order.", "The formation energy is relative to fcc Ca, diamond Si and N₂ molecules.", "Our list of phases has no other structure of this formula, so none was compared."], "structure": {"origin_choice": 2, "cell": {"a": 3.789, "b": 16.912, "c": 8.529}, "sites": [["Ca", "2a", 0.25, 0.25, 0.2459], ["Ca", "2b", 0.25, 0.75, 0.1546], ["Ca", "4e", 0.25, 0.0655, 0.8855], ["Ca", "4e", 0.25, 0.6105, 0.4611], ["Si", "2a", 0.25, 0.25, 0.5884], ["Si", "4e", 0.25, 0.0564, 0.2616], ["Si", "4e", 0.25, 0.619, 0.8553], ["N", "4e", 0.25, 0.1666, 0.7074]], "relaxed_in": "r²SCAN", "before_relaxation": {"source": "a guess, made by putting other elements into a known structure and scaling its cell", "space_group": "Pmmn", "origin_choice": 2, "cell": {"a": 3.778, "b": 16.872, "c": 8.541}, "sites": [["Ca", "2a", 0.25, 0.25, 0.2404], ["Ca", "2b", 0.25, 0.75, 0.1624], ["Ca", "4e", 0.25, 0.0658, 0.8861], ["Ca", "4e", 0.25, 0.6103, 0.4633], ["Si", "2a", 0.25, 0.25, 0.5796], ["Si", "4e", 0.25, 0.0557, 0.2623], ["Si", "4e", 0.25, 0.6196, 0.8546], ["N", "4e", 0.25, 0.1667, 0.7066]]}}, "values": {"formation_energy_eV_per_atom": -0.811, "energy_above_hull_meV_per_atom": 44, "cohesive_energy_eV_per_atom": 4.3, "band_gap_eV": 0.0, "states_at_fermi_level_per_eV_per_atom": 0.12, "unenhanced_sommerfeld_coefficient_mJ_per_K2_per_mol_of_atoms": 0.28, "density_g_per_cm3": 2.48, "volume_Å3_per_atom": 21.02, "magnetic_order": "none", "dimensions_of_bonding": 3, "is_polar": false, "nearest_neighbours_Å": {"Si–N": 1.74, "Ca–N": 2.29, "Si–Si": 2.39, "Ca–Si": 2.9}, "neighbours": {"Ca1": "7 Si (1 at 2.92, 4 at 3.04 and 2 at 3.28 Å)", "Ca2": "4 N at 2.64 Å and 4 Si (2 at 2.90 and 2 at 3.38 Å)", "Ca3": "1 N at 2.29 Å and 6 Si at 3.05 to 3.21 Å", "Ca4": "2 N at 2.56 Å (95° apart) and 6 Si at 3.06 to 3.37 Å", "Si1": "2 N at 1.74 Å (109° apart) and 7 Ca (2 at 2.90, 1 at 2.92 and 4 at 3.06 Å)", "Si2 and Si3": "2 Si at 2.39 Å (105° apart) and 7 Ca at 3.04 to 3.38 Å", "N": "1 Si at 1.74 Å and 5 Ca (1 at 2.29, 2 at 2.56 and 2 at 2.64 Å) [NSiCa₅ octahedron, uneven bonds, angles 80 to 96°]"}, "shortest_distances_of_other_pairs_Å": {"Ca–Ca": 3.51}, "lowest_mixture_of_other_formulas": [{"formula": "CaSi", "space_group": "Cmcm", "share_of_atoms": 0.667, "formation_energy_eV_per_atom": -0.609, "structure_is_from": "the Materials Project"}, {"formula": "Ca5Si2N6", "space_group": "C2/c", "share_of_atoms": 0.333, "formation_energy_eV_per_atom": -1.348, "structure_is_from": "the Materials Project"}], "energy_above_that_mixture_meV_per_atom": 44}, "notes_on_the_results": {"notes": ["Through its 4 N, Ca2 shares edges with 4 Ca, and corners with 8 Ca (Ca–N–Ca 96 to 168°). Through its 1 N, Ca3 shares corners with 4 Ca (Ca–N–Ca 95 to 96°). Through its 2 N, Ca4 shares an edge with 1 Ca, and corners with 6 Ca (Ca–N–Ca 95 to 168°). That count leaves out Si.", "No moments survive from a start with parallel spins."]}, "run_times": {"relaxation_and_ground_state": ["The learned potential PET-MAD, first guess at the structure, which DFT may not use (26 atoms): 11 s on 4 vCPUs (AMD EPYC).", "r²SCAN single point (26 atoms, 16 k-points, spin-polarised): 41 s on 4 vCPUs (Intel Xeon).", "r²SCAN single point, 3 runs (26 atoms): from 5 s (72 k-points, light settings) to 28 s (72 k-points, spin-polarised, light settings) on 16 vCPUs, summing to 51 s.", "r²SCAN relaxation (26 atoms, 80 k-points, 6 steps): 27 s on 16 vCPUs (Intel Xeon).", "r²SCAN single point with band energies (26 atoms, 96 k-points, bands at 114 k-points): 55 s on 16 vCPUs (Intel Xeon).", "Together these used 39 vCPU-minutes."]}}